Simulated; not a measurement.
{"formula": "Na2NpTi2S6", "space_group": "C2/m", "property": "electric field gradients and quadrupole couplings", "method": {"name": "r²SCAN", "program": "dft", "known_error": "In our tests on 74 crystals, none a known magnet or with a U, 83 quadrupole couplings lay typically 10% from the measured ones, but small ones can be far off, and in four salts with nearly degenerate d orbitals Fe's Mössbauer splittings were mostly 1.6 to 3 times too large."}, "notes": ["The gradients are for atoms at rest. Vzz is the tensor's principal value of largest size. A coupling is the size of eQVzz/h, for the isotope's tabulated quadrupole moment Q (Stone, IAEA, INDC(NDS)-0833, 2021). A site's number counts its element's sites in the structure's order.", "Spin–orbit coupling is left out, which can move the gradients at and beside Np. In our tests it moved some heavy elements' by next to nothing, and Bi's in Bi₂Se₃ by over half.", "The gradients are those of the magnetic state, whose order, uneven filling of the orbitals or slight distortion can give a site a gradient or an asymmetry that the structure's symmetry forbids. Where it makes a site's atoms differ, the largest is given. An NQR line leaves out the hyperfine field of that order, which would split it.", "The remaining notes are on the crystal's structure and ground state.", "A partly filled 5f shell has several states in r²SCAN, and a calculation can end in one that is up to 0.1 eV per atom above the lowest, with another gap and another ranking of the magnetic orders.", "The ground state's moments on neptunium are the spins alone, without the orbital moments that spin–orbit coupling brings. The real moments on neptunium, and their order, may be quite different, or they may vanish.", "r²SCAN puts the filled 5f levels of neptunium too high and the empty ones too low, which can close a gap, and then makes its magnetic order unreliable.", "r²SCAN can give a metal moments that are too large, or that the real one lacks, and can choose the wrong order."], "caution": "Some of these results are doubtful; see the notes after them.", "values": {"sites": {"Na": {"Vzz_1e21_V_per_m2": -0.4, "asymmetry": 0.46, "Vzz_axis": "at 41° to its shortest bond (to S)", "isotope": "23Na", "quadrupole_coupling_size_MHz": 1.0, "highest_NQR_line_MHz": 0.52}, "Np": {"Vzz_1e21_V_per_m2": null}, "Ti": {"Vzz_1e21_V_per_m2": -3.52, "asymmetry": 0.05, "isotope": "49Ti", "quadrupole_coupling_size_MHz": 21.0, "highest_NQR_line_MHz": 4.51}, "S1": {"Vzz_1e21_V_per_m2": -3.02, "asymmetry": 0.28, "isotope": "33S", "quadrupole_coupling_size_MHz": 5.07, "highest_NQR_line_MHz": 2.57}, "S2": {"Vzz_1e21_V_per_m2": -2.33, "asymmetry": 0.89, "isotope": "33S", "quadrupole_coupling_size_MHz": 3.91, "highest_NQR_line_MHz": 2.2}}}, "structure": {"cell": {"a": 6.326, "b": 11.234, "c": 7.051, "beta": 108.03}, "sites": [["Na", "4g", 0, 0.1604, 0], ["Np", "2c", 0, 0, 0.5], ["Ti", "4h", 0, 0.3285, 0.5], ["S", "4i", 0.2897, 0, 0.2903], ["S", "8j", 0.2461, 0.1784, 0.7141]], "relaxed_in": "r²SCAN", "starting_structure": "a calculated one from the Alexandria database"}, "ground_state": {"method": "r²SCAN", "program": "dft", "energy_above_hull_meV_per_atom": 49, "magnetic_order": "ferromagnetic", "kind_of_order_is_decided_in_this_method": false}, "notes_on_the_results": {"notes": ["In 10²¹ V/m², Vzz comes out as +12.1 (asymmetry 0.42) at Np. That isn't given as a value, since the f shell may be partly filled, and this calculation can't be relied on for which of its orbitals are filled.", "At Ti, S1 and S2, a coarser mesh of k-points may change the gradient by up to a quarter, or by 0.04 × 10²¹ V/m² where it is small.", "Where the asymmetry is near 1, Vzz's sign and axis say little.", "The remaining notes are on the crystal's structure and ground state.", "The magnetic order is undecided, since the lowest states are too close to rank with confidence.", "The ground state's bands, in r²SCAN, touch or overlap only slightly, and that functional can close a real gap.", "Spin–orbit coupling takes the ground state's density of states at the Fermi level from 0.12 to 0.16 per eV per atom."]}, "run_times": {"this_property": ["r²SCAN single point with electric field gradients, 2 runs (11 atoms, spin-polarised): 3.2 min (900 k-points) and 3.2 min (448 k-points) on 16 vCPUs (Intel Xeon)."]}}